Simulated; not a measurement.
{"formula": "Li2Al2Si3O10·2H2O", "space_group": "Fdd2", "property": "lattice thermal conductivity", "of": {"temperature_K": 600}, "method": {"name": "the phonons' Boltzmann equation with three-phonon, four-phonon and isotope scattering, and wave-like tunnelling between branches, on forces from r²SCAN", "program": "The DFT code, phono3py 4.13 and FourPhonon 1.3, with our own scripts for the force constants", "known_error": "In our tests near 300 K, some in PBEsol, crystals that were too anharmonic for this method or had imaginary modes came out at 0.3 to 4 times the measured value."}, "notes": ["The crystal is taken as perfectly ordered, and any mixing of its elements on one kind of site, as in a solid solution, would usually lower the conductivity, and greatly if their masses differ widely.", "An element's sites are numbered in the order in which the structure lists them.", "Wavevectors q are in the reciprocal axes of the conventional cell.", "The remaining notes are on the crystal's structure and ground state.", "The gap in r²SCAN is typically 20 to 30% too narrow, by our tests."], "caution": "Some of these results are doubtful; see the notes after them.", "structure": {"cell": {"a": 17.453, "b": 18.71, "c": 6.459}, "sites": [["Li", "16b", 0.0294, 0.2051, 0], ["Al", "16b", 0.0362, 0.4074, 0.266], ["H", "16b", 0.0311, 0.3473, 0.8466], ["H", "16b", 0.0908, 0.3043, 0.7181], ["Si", "8a", 0, 0, 0.3795], ["Si", "16b", 0.1035, 0.0334, 0.0099], ["O", "16b", 0.0083, 0.428, 0.0146], ["O", "16b", 0.0387, 0.3028, 0.7694], ["O", "16b", 0.0428, 0.0929, 0.9316], ["O", "16b", 0.0628, 0.3182, 0.2852], ["O", "16b", 0.0771, 0.0054, 0.2387], ["O", "16b", 0.1082, 0.4663, 0.3507]], "relaxed_in": "r²SCAN", "starting_structure": "a calculated one from the Open Quantum Materials Database"}, "values": {"conductivity_W_per_m_K": null}, "ground_state": {"method": "r²SCAN", "program": "dft", "energy_above_hull_meV_per_atom": 16, "magnetic_order": "none"}, "notes_on_the_results": {"notes": ["The conductivity isn't settled, since at 600 K the calculated widths of its phonons are on average 56.8% of their frequencies, counting none as over 100%, and we trust this perturbation theory only up to 8%. Without four-phonon scattering, whose calculated rates are unsure once they are so high, the mean width would be 10.4%. The fitted force constants give no imaginary phonon.", "The solution itself came to 1.81 W/(m K), as a mean over directions. That and the figures below may be far off, and count as no values. In our tests, crystals that were too anharmonic mostly came out at 0.4 to 0.9 times their measured conductivities, but CuI at 4 times. The force constants were fitted to the forces in 70 randomly displaced supercells, with Born charges found by perturbation theory with r²SCAN.", "By direction, the solution came to 2.09 W/(m K) along a, 1.73 along b and 1.60 along c.", "The heat capacity is 2.91 MJ/(m³ K). In displacements as large as classical thermal motion's, the cubic forces are 21% of the harmonic ones. The strongest bonds set that figure, which says little of a loosely held atom. Over all the modes, most of which carry little heat, the phonons' widths are on average 56.8% of their frequencies, and would be 10.4% without four-phonon scattering. Four-phonon collisions make 62% of the scattering of those that carry the heat.", "Half of the heat is carried by phonons below 54 cm⁻¹, and nine tenths below 389, in a spectrum that reaches 3733 and whose widest gap runs from 1631 to 3474. Half is carried by free paths of over 0.87 nm, in modes that hold 0.33% of the heat capacity. Half is carried by phonons that are faster than 3.0 km/s, and half by those that live longer than 0.31 ps. These medians follow whichever modes still carry the heat, so more scattering can raise them.", "By frequency, in steps of 100 cm⁻¹ from zero, the shares of the heat are 71, 9, 7, 4, 1, 0, 1, 2, 0 and 2%, with 4% above 1000. By branch, counted from the lowest at each wavevector, the first 6 carry 18, 23, 24, 2, 2 and 2%, and the other 132 together 29%.", "These are the 8 modes with the largest shares of the heat on this mesh of 180 wavevectors, each with its number of equivalent wavevectors, its frequency, speed and lifetime, and their joint share: branch 3 at q = (1/3, 0, 0), ×2, 31 cm⁻¹, 4.7 km/s, 2.8 ps, 9.1%; branch 2 at q = (0, 1/3, 0), ×2, 30 cm⁻¹, 4.9 km/s, 1.9 ps, 6.2%; branch 3 at q = (0, 1/3, 0), ×2, 35 cm⁻¹, 5.5 km/s, 1.5 ps, 6.2%; branch 3 at q = (1/3, 1/3, 0), ×4, 58 cm⁻¹, 5.9 km/s, 0.53 ps, 4.9%; branch 2 at q = (1/3, 1/3, 1/5), ×8, 53 cm⁻¹, 3.8 km/s, 0.25 ps, 2.3%; branch 2 at q = (0, 1/3, 1/5), ×4, 41 cm⁻¹, 3.7 km/s, 0.42 ps, 2.3%; branch 1 at q = (0, 1/3, 0), ×2, 17 cm⁻¹, 3.0 km/s, 1.9 ps, 2.2%; branch 1 at q = (0, 1/3, 1/5), ×4, 40 cm⁻¹, 3.6 km/s, 0.40 ps, 2.0%. The modes nearest Γ also stand for the longer waves that the mesh misses, so their shares, and those of the lowest frequencies, depend on the mesh. The four-phonon rates are sampled at random, so the lifetime and share of a mode that is scattered mostly that way can be far off.", "It would be 11% higher without four-phonon scattering, the same with one isotope of each element, and the same by relaxation times. Tunnelling between modes gives 96% of it, or 1.7 W/(m K), which is left out of the shares of the heat above. In grains of 100 nm, whose walls scatter every phonon, it is 1.80 W/(m K), or 99% as much. That includes 1.7 W/(m K) of tunnelling, which was calculated again with the walls' scattering added to the modes' widths. Of the heat in those grains, tunnelling aside, half is carried below 56 cm⁻¹ and nine tenths below 405, and the lowest three branches carry 64%. With tunnelling, the conductivity within such a grain is 2.08 W/(m K) along a, 1.73 along b and 1.60 along c. Tunnelling isn't calculated again for the mean values without four-phonon scattering and with one isotope of each element, but is held at 1.7 W/(m K).", "By the fitted force constants, the lowest optical mode at Γ is 67 cm⁻¹, with 80% of its kinetic energy on O (29% on O5 and 19% on O4) and 10% on Si; and the lowest mode of the waves that double the cell, at q = (1/2, 1/2, 1/2), is 49 cm⁻¹, with 69% of its kinetic energy on O (21% on O5 and 19% on O1) and 18% on Si. A mode can be low because its atoms are heavy, so these shares needn't show which atom is held most loosely.", "At 600 K its phonons are strongly damped. Heat then also shifts their frequencies, which is left out, and can change the value by a third or more. The widths and the four-phonon share may be too high, and the conductivity too low, since the crystal has stiff bonds, with phonons up to 3733 cm⁻¹, and where such bonds swing, as in a molecular ion, this method can overstate four-phonon scattering. Hydrogen's zero-point motion is large, and its effect on the force constants is left out. In our test, r²SCAN gave LiH 1.5 times its measured conductivity, and NaH 3 times a pressed pellet's.", "A separate calculation of its harmonic spectrum, by frozen waves, found no imaginary mode at its own wavevectors."]}, "run_times": {"this_property": ["Drawing of randomly displaced supercells: 8 s on 4 vCPUs (Intel Xeon).", "r²SCAN single point, 72 runs: from 6 s (138 atoms, 2 k-points) to 51 s (230 atoms, 4 k-points) on 16 vCPUs, summing to 18 min.", "r²SCAN single point, 2 runs (138 atoms, 1 k-point): 17 to 18 s each on 4 vCPUs (Intel Xeon).", "r²SCAN DFPT permittivity and Born charges with their ground state (46 atoms, 24 k-points, further k-points of its own for the field's response): 24 s on 16 vCPUs (Intel Xeon).", "phono3py and FourPhonon, phonon Boltzmann transport with three-phonon scattering and randomly sampled four-phonon processes, after a fit of force constants to given forces (46 atoms, 180 three-phonon q-points): 41 min on 16 vCPUs (AMD EPYC).", "Together these used 16 vCPU-hours."]}}